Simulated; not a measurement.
{"formula": "Pb2ZnO2I2", "space_group": "C2/m", "property": "effective masses", "method": {"name": "r²SCAN+rVV10 without spin–orbit coupling or phonons, as the bare bands' conductivity masses, averaged over each edge's carriers at 300 K", "program": "The DFT code and BoltzTraP2 26.3.1", "known_error": "Without spin–orbit coupling, masses in compounds of Tl, Pb, Bi, Po or At can be far off, and in our tests on two lead chalcogenides were about four times the measured ones or more."}, "notes": ["The layers lie in the ab plane.", "A carrier's mass is the harmonic mean over directions.", "The distance to the next band is the least at one k-point, among the states within 0.1 eV of the edge.", "Spin–orbit coupling on its heavy atoms can change the masses markedly.", "Coordinates of k are in the reciprocal axes of the conventional cell.", "The remaining notes are on the crystal's structure and ground state.", "The gap in r²SCAN+rVV10 is typically 20 to 30% too narrow, by our tests.", "With spin–orbit coupling a gap in r²SCAN+rVV10 is usually too narrow, so it needn't be nearer the real one than the gap without."], "values": {"electron_mass_mₑ": 0.45, "electron_masses_by_direction_mₑ": {"along b": 0.38, "at 6° from the normal to the ab plane": 0.47, "at 6° from a": 0.53}, "electron_mass_within_layers_mₑ": 0.44, "electron_density_of_states_mass_mₑ": 0.73, "effective_density_of_conduction_states_at_300_K_per_cm3": 1.6e+19, "conduction_bottom_at": "near k = (0, 0.36, 0)", "distance_to_the_next_conduction_band_eV": 0.62, "hole_mass_mₑ": 1.1, "hole_masses_by_direction_mₑ": {"at 10° from the normal to the bc plane": 0.53, "along b": 1.9, "at 10° from c": 3.1}, "hole_mass_within_layers_mₑ": 0.91, "hole_density_of_states_mass_mₑ": 1.4, "effective_density_of_valence_states_at_300_K_per_cm3": 4e+19, "valence_top_at": "zone-boundary point k = (1, 0, 0)", "distance_to_the_next_valence_band_eV": 0.14}, "structure": {"cell": {"a": 11.802, "b": 4.025, "c": 8.26, "beta": 121.63}, "sites": [["Pb", "4i", 0.196, 0, 0.786], ["Zn", "2a", 0, 0, 0], ["O", "4i", 0.1768, 0, 0.055], ["I", "4i", 0.4316, 0, 0.68]], "relaxed_in": "r²SCAN+rVV10", "starting_structure": "a calculated one from the Alexandria database"}, "ground_state": {"method": "r²SCAN+rVV10", "program": "dft", "energy_above_hull_meV_per_atom": 52, "magnetic_order": "none"}, "run_times": {"this_property": ["r²SCAN+rVV10 single point with band energies, 2 runs (7 atoms, 60 k-points): 9 s (bands at 1 k-point) and 15 s (bands at 86 k-points) on 4 vCPUs (Intel Xeon).", "r²SCAN+rVV10 single point with band energies, 4 runs (7 atoms, 60 k-points): from 7 s (bands at 282 k-points) to 18 s (bands at 320 k-points) on 16 vCPUs (Intel Xeon), summing to 43 s.", "BoltzTraP2, band interpolation and Boltzmann transport (7 atoms, 4 bands, 578 irreducible k-points): 6 s on 4 vCPUs (AMD EPYC).", "Together these used 13 vCPU-minutes."]}}